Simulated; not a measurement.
{"formula": "RbTl2MnS4", "space_group": "I-42m", "property": "band gap", "method": {"name": "HSE06, without phonons or spin–orbit coupling", "program": "dft", "known_error": "In our tests HSE06 left no gap in two magnets that are measured to have one of about 1 eV or more."}, "notes": ["The calculation keeps the crystal's symmetry, so it could miss a gap that needs orbitals or charges to order, or atoms to pair.", "The remaining notes are on the crystal's structure and ground state.", "r²SCAN+rVV10 can give a metal moments that are too large, or that the real one lacks, and can choose the wrong order."], "caution": "The crystal's structure or ground state is in some doubt; see the notes after the results.", "values": {"band_gap_eV": 0.0}, "structure": {"cell": {"a": 7.246, "c": 7.806}, "sites": [["Rb", "2a", 0, 0, 0], ["Tl", "4d", 0, 0.5, 0.25], ["Mn", "2b", 0, 0, 0.5], ["S", "8i", 0.1987, 0.1987, 0.3787]], "relaxed_in": "r²SCAN+rVV10", "starting_structure": "a calculated one from the Alexandria database"}, "ground_state": {"method": "r²SCAN+rVV10", "program": "dft", "energy_above_hull_meV_per_atom": 96, "band_gap_eV": 0.0, "band_gap_with_spin_orbit_eV": 0.0, "magnetic_order": "antiferromagnetic"}, "notes_on_the_results": {"notes": ["The valence and conduction bands overlap, by at least 0.14 eV.", "The remaining notes are on the crystal's structure and ground state.", "The ground state's bands, in r²SCAN+rVV10, touch or overlap only slightly, and that functional can close a real gap."]}, "run_times": {"this_property": ["HSE06 single point with band energies, 2 runs (16 atoms, 63 k-points, bands at 16 k-points, spin-polarised): 2.6 to 3.6 min each on 32 vCPUs (Intel Xeon).", "PBEsol+U single point, 2 runs (16 atoms, 8 k-points, spin-polarised): 7 to 9 s each on 4 vCPUs (Intel Xeon).", "PBEsol+U search for the lowest filling of the orbitals (16 atoms, 8 k-points, spin-polarised, light settings): 13 s on 4 vCPUs (Intel Xeon).", "Together these used 3.3 vCPU-hours."]}}